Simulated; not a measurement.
{"formula": "Ag5AuIn2", "space_group": "Pbam", "property": "plasma frequency and Fermi velocity", "method": {"name": "r²SCAN", "program": "The DFT code and BoltzTraP2 26.3.1", "known_error": "In our tests on 28 metals, its plasma frequencies missed the measured ones by 13% in the median and were mostly too high, most of all in the magnets Fe and FeSn, at 1.7 and 2.6 times the measured."}, "notes": ["BoltzTraP2 interpolated the bands from 2178 irreducible k-points. The sums over the Fermi surface are at 300 K, without spin–orbit coupling. The plasma frequency is Drude's, unscreened. All electrons are taken to have one mean free path λ, which isn't calculated. Correlations that make electrons heavier are left out."], "structure": {"cell": {"a": 6.026, "b": 12.05, "c": 4.043}, "sites": [["Ag", "2a", 0, 0, 0], ["Ag", "4g", 0.0121, 0.2506, 0], ["Ag", "4h", 0.2373, 0.8722, 0.5], ["Au", "2c", 0, 0.5, 0], ["In", "4h", 0.24, 0.6224, 0.5]], "relaxed_in": "r²SCAN", "starting_structure": "a calculated one from the Alexandria database"}, "values": {"plasma_frequency_eV": 7.41, "rms_fermi_velocity_1e5_m_per_s": 11.9, "resistivity_times_mean_free_path_1e-16_ohm_m2": 11.0, "lowest_plasma_frequency_eV": 7.27, "highest_plasma_frequency_eV": 7.54, "resistivity_times_mean_free_path_along_best_axis_1e-16_ohm_m2": 10.7, "resistivity_times_mean_free_path_along_worst_axis_1e-16_ohm_m2": 11.6}, "ground_state": {"method": "r²SCAN", "program": "dft", "energy_above_hull_meV_per_atom": 41, "magnetic_order": "none"}, "notes_on_the_results": {"notes": ["The plasma frequency is 7.54 eV along a, 7.42 along c and 7.27 along b, with a root mean square of 7.41. On their own k-mesh, these sums have 0.27 states per eV and atom at the Fermi level.", "The resistivity times λ is 10.7 × 10⁻¹⁶ Ω m² along a, 10.9 along c and 11.6 along b, with a harmonic mean of 11.0."]}, "run_times": {"this_property": ["r²SCAN single point with band energies, 13 runs (16 atoms, 160 k-points): from 10 s (bands at 56 k-points) to 92 s (bands at 544 k-points) on 16 vCPUs, summing to 10 min.", "BoltzTraP2, band interpolation and Boltzmann transport, 5 runs (16 atoms, 8 bands): from 14 s (56 irreducible k-points) to 37 s (2,178 irreducible k-points) on 4 vCPUs (AMD EPYC), summing to 1.8 min.", "Together these used 2.9 vCPU-hours."]}}